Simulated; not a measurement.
{"formula": "HoTl3", "space_group": "Pm-3m", "property": "optical response and colour of a metal", "method": {"name": "r²SCAN", "program": "our DFT code", "known_error": "In our tests on 21 metals, its reflectance near 633 nm missed the measured one by 4 percentage points in the median, but by 19 to 28 in copper, TiN and AuAl₂, and in an earlier test by 38 in VN."}, "notes": ["The spectrum is that of independent particles, without local fields or spin–orbit coupling. The free electrons' damping isn't calculated, but taken as 0.1 eV. The transitions between bands are smeared by 0.1 eV, and their lifetimes, which would smooth peaks and dips, are left out.", "A reflectance is a flat surface's at normal incidence, and the colour is that of its mirror reflection in daylight. They and ε are means over polarisations. The film is free-standing and has that mean ε, and the sunlight is AM1.5G. The sphere is far smaller than the wavelength, and a value for a range is a mean over photon energy.", "The 4f electrons of Ho are held in the core, so every transition from or to them is missing.", "The lowest plasmon is taken as the first energy at which ε₁ rises through zero with an ε₂ under 2, or under 5 if that zero is sharp. The strongest peak of energy loss can lie far higher. Over 8 eV ε₁ often grazes zero, so the plasmon can be many eV wide, and another zero could have counted. Its energy hasn't been tested against measurement.", "The remaining notes are on the crystal's structure and ground state.", "Ho is calculated as trivalent, with its 4f electrons held in the core, so their moment and levels are left out. Its PAW file is pslibrary's, regenerated with an added f projector that was set by agreement with VASP.", "The ground state's values with spin–orbit coupling are our DFT code's without it, plus the changes that VASP finds in r²SCAN, since our DFT code can't add it with our PAW files that hold 4f electrons in the core."], "caution": "The crystal's structure or ground state is in some doubt; see the notes after the results.", "values": {"unscreened_plasma_energy_of_free_electrons_eV": 6.6, "lowest_plasmon_eV": 10.85, "interband_onset_eV": null, "reflectance_percent": {"450 nm": 65, "550 nm": 73, "633 nm": 77, "650 nm": 76}, "permittivity_at_633_nm": {"ε1": -21, "ε2": 18}, "interband_ε2": {"0.5 eV": 144, "0.75 eV": 53, "1 eV": 42, "1.25 eV": 35, "1.5 eV": 27, "2 eV": 16, "3 eV": 9.8, "5 eV": 5.7}, "plasmonic_quality_−ε1/ε2_at_633_nm": 1.1, "colour_CIELAB": {"L*": 89, "a*": 1, "b*": 6, "C*": 6}, "sunlight_absorbed_by_an_opaque_piece_percent": 23, "daylight_through_a_10_nm_film_percent": 24, "absorption_of_a_small_sphere_in_water_um2_per_um3": {"400 to 700 nm": 16, "700 to 1350 nm": 2.7}, "mean_interband_ε2_from_800_to_2500_nm": 50}, "structure": {"cell": {"a": 4.709}, "sites": [["Ho", "1a", 0, 0, 0], ["Tl", "3c", 0, 0.5, 0.5]], "relaxed_in": "r²SCAN", "starting_structure": "a measured one from the Crystallography Open Database"}, "ground_state": {"method": "r²SCAN", "program": "our DFT code", "energy_above_hull_meV_per_atom": 0, "magnetic_order_without_4f_moments": "none"}, "notes_on_the_results": {"notes": ["With the transitions between bands, the lowest plasmon lies at 10.85 eV, where the mean ε₁ rises through zero and ε₂, with the free electrons' part, is 0.52.", "The mean ε₂ of the transitions between bands is already over 1 at 0.3 eV, the lowest energy that is looked at, so no onset is given. A clear window, in which it stays under 1 just above the plasmon, is looked for only where the plasmon lies under 5 eV.", "The absorption of a small sphere of it in water has no strong, clear peak between 0.5 and 5 eV, but rises to 85 μm² per μm³ by 5 eV. The sphere's plasmon needs ε₁ near −3.5 and a small ε₂.", "The remaining notes are on the crystal's structure and ground state.", "Learned potentials relaxed some other structures of this formula and put them higher, and DFT didn't calculate them, so one may still be lower."]}, "run_times": {"this_property": ["Our DFT code, r²SCAN single point with independent-particle optics (4 atoms, 9×9×9 k-mesh, 35 empty bands): 83 s on 4 vCPUs (AMD EPYC)."]}}